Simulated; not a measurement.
{"formula": "HfMn2Pd8", "space_group": "C2/m", "property": "altermagnetism and spin splitting", "method": {"name": "r²SCAN", "program": "dft", "known_error": "Its classing of a given order agreed with a second analysis for all 137 antiferromagnets in our tests, so it is as sure as the calculated order and structure."}, "notes": ["In the calculated order, spins are opposed in all of the Mn–Mn pairs at 2.92 Å and in none at 3.99 Å. The real crystal's pattern can be another.", "The values leave out spin–orbit coupling.", "The remaining notes are on the crystal's structure and ground state.", "r²SCAN can give a metal moments that are too large, or that the real one lacks, and can choose the wrong order."], "structure": {"cell": {"a": 14.096, "b": 3.994, "c": 6.226, "beta": 106.29}, "sites": [["Hf", "2a", 0, 0, 0], ["Mn", "4i", 0.2752, 0, 0.354], ["Pd", "4i", 0.0962, 0, 0.4577], ["Pd", "4i", 0.1817, 0, 0.9173], ["Pd", "4i", 0.3602, 0, 0.8109], ["Pd", "4i", 0.4557, 0, 0.2736]], "relaxed_in": "r²SCAN", "starting_structure": "a calculated one from the Alexandria database"}, "values": {"is_altermagnet": false, "largest_spin_moment_within_a_sphere_μB": 4.15}, "ground_state": {"method": "r²SCAN", "program": "dft", "energy_above_hull_meV_per_atom": 47, "magnetic_order": "antiferromagnetic"}, "notes_on_the_results": {"notes": ["It isn't an altermagnet, since a translation takes one spin's atoms to the other's, which makes the two spins' bands the same at every k-point. None of the orders that were searched is one."]}}